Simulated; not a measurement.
{"formula": "LiBBr4", "space_group": "P-42c", "property": "refractive index and optical absorption", "method": {"name": "r²SCAN+rVV10 by independent particles, moved to HSE06's gap, without excitons, local fields, phonons or spin–orbit coupling", "program": "dft", "known_error": "In our tests on 54 crystals with direct gaps over 1.2 eV, it missed the refractive index measured below the gap by 3% on average, while Abbe numbers were about a quarter too high, and absorption near the edge was often only half the measured."}, "notes": ["The onsets rest on HSE06's gap, which is too narrow in such halides, and leave out excitons, which lower a real edge and so take back part of that error. In our tests on five, that gap lay from 1.5 eV under the measured edge of absorption to 0.3 above it.", "The remaining notes are on the crystal's structure and ground state.", "The gap of a halide in r²SCAN+rVV10 is typically 25 to 35% too narrow, by our tests."], "values": {"refractive_index_at_long_wavelengths": 1.77, "electronic_permittivity": 3.13, "refractive_index_at_589_nm": 1.8, "birefringence_at_long_wavelengths": 0.004, "birefringence_at_589_nm": 0.003, "abbe_number": 40, "onset_of_direct_absorption_at_1_per_μm_eV": 6.23, "onset_above_band_gap_eV": 0.37, "onset_of_direct_absorption_at_10_per_μm_eV": 6.74, "direct_absorption_at_589_nm_per_μm": 0, "efficiency_of_an_ideal_solar_cell_0.5_μm_thick_by_direct_absorption_percent": 0.0}, "structure": {"cell": {"a": 5.854, "c": 9.522}, "sites": [["Li", "2e", 0, 0, 0], ["B", "2b", 0.5, 0, 0.25], ["Br", "8n", 0.2107, 0.3056, 0.6306]], "relaxed_in": "r²SCAN+rVV10", "starting_structure": "a calculated one, made by putting other elements into a structure from the Materials Project or the Crystallography Open Database and relaxing it with the learned potential PET-OMat"}, "ground_state": {"method": "r²SCAN+rVV10", "program": "dft", "energy_above_hull_meV_per_atom": 32, "magnetic_order": "none"}, "notes_on_the_results": {"notes": ["Every transition is moved up by 0.85 eV, which makes the least direct gap 6.10 eV, as in HSE06. The band gap in HSE06 is 5.86 eV, and without phonons nothing is absorbed between the two.", "The transition across r²SCAN+rVV10's least direct gap, at Γ, is forbidden or nearly so: its Kane energy 2|p|²/m is under 0.01 eV. The first transition at that point whose mean Kane energy is 1 eV or more lies 0.49 eV higher.", "The polarisations' onsets lie close together: their spread, from where one reaches 1 per μm to where all do, is 0.05 eV.", "Up to 13 eV, the mean ε₂, smoothed by 0.1 eV, has peaks of 6.1 at 8.0 eV, 5.3 at 10.0 eV and 6.3 at 10.9 eV."]}, "run_times": {"this_property": ["HSE06 single point with band energies (12 atoms, 18 k-points, bands at 4 k-points): 5 s on 16 vCPUs (AMD EPYC).", "r²SCAN+rVV10 single point with independent-particle optics (12 atoms, 75 k-points, 93 bands, k·p interpolation between the k-points): 47 s on 4 vCPUs (Intel Xeon).", "r²SCAN+rVV10 single point with independent-particle optics (12 atoms, 75 k-points, 1 k-point for the optics, 33 empty bands): 26 s on 4 vCPUs (Intel Xeon).", "Together these used 6.2 vCPU-minutes."]}}